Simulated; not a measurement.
{"formula": "LaNi12B6", "space_group": "Cmc2_1", "property": "Bader charges", "method": {"name": "r²SCAN, with Bader's analysis of the density", "program": "our DFT code", "known_error": "In our tests on over 100 crystals, our DFT code's and VASP's mean charges of an element differed by 0.01 e in the median, and by about 0.3 e at most, in perchlorates, where our DFT code's match a calculation with all the electrons."}, "notes": ["Sites are numbered by element in the order of the structure's list, and are given only where an element's atoms differ by 0.05 e or more.", "A Bader charge is not an oxidation state: in a salt it's usually smaller, and in an alloy it also counts how the atoms share the space.", "Our own script averages the atoms' charges, and gives any maximum of the density on a bond between two like atoms of a non-metal or metalloid to those atoms.", "Electrons between the atoms, as in an electride, count as an atom's unless the density has a maximum there."], "structure": {"cell": {"a": 9.541, "b": 7.353, "c": 11.003}, "sites": [["La", "4a", 0, 0.1675, -0.0008], ["Ni", "4a", 0, 0.2251, 0.3989], ["Ni", "4a", 0, 0.4289, 0.5843], ["Ni", "8b", 0.1338, 0.0131, 0.2427], ["Ni", "8b", 0.1334, 0.3286, 0.7634], ["Ni", "8b", 0.1329, 0.3421, 0.2251], ["Ni", "8b", 0.1815, 0.1889, 0.5621], ["Ni", "8b", 0.1896, 0.4658, 0.4321], ["B", "4a", 0, 0.1642, 0.6682], ["B", "4a", 0, 0.4862, 0.3364], ["B", "8b", 0.2053, 0.1906, 0.3777], ["B", "8b", 0.2127, 0.4646, 0.6127]], "relaxed_in": "r²SCAN", "starting_structure": "a measured one from the Crystallography Open Database"}, "values": {"mean_charges_e": {"La": 1.68, "Ni": 0.01, "B": -0.29}, "charges_of_unlike_sites_e": {"Ni1": -0.02, "Ni2": 0.08, "Ni3": -0.01, "Ni4": 0.0, "Ni5": 0.02, "Ni6": -0.01, "Ni7": 0.01, "B1": -0.3, "B2": -0.23, "B3": -0.33, "B4": -0.28}, "mean_basin_volumes_Å3": {"La": 19.6, "Ni": 10.5, "B": 7.8}}, "ground_state": {"method": "r²SCAN", "program": "our DFT code", "energy_above_hull_meV_per_atom": 0, "magnetic_order": "none"}, "run_times": {"this_property": ["Our DFT code, r²SCAN single point with Bader charges (38 atoms, 256 k-points): 3.1 min on 16 vCPUs (AMD EPYC)."]}}